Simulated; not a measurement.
{"material": "amorphous SiO₂/largely crystalline HfO₂ with an oxide layer of 50% Pr and 50% Ti, at 3.6×10¹⁴ cations/cm²", "family": "thinner and thicker dipole layers between amorphous silica and largely crystalline hafnia", "design": {"dopant": "Pr", "codopant": "Ti", "share": 50, "cations": 4}, "added_cations_1e14_per_cm2": {"Pr": 1.81, "Ti": 1.81}, "method": "Learned potentials made this structure. NEP89 quenched the two films, and PET-MAD relaxed them, and then, with every mass set to 25 u, melted the middle of the stack at 5000 K, held it at 3200 K for 4.5 ps, cooled it to 1400 K in 9 ps and then to 100 K, and relaxed it. r²SCAN in our DFT code at 500 eV (PAW, Γ point, dipole correction) then relaxed it for up to 12 steps, towards 0.12 eV/Å. Atoms tagged 0 stayed where the potentials put them, and those tagged 2 moved as one body. The undoped stacks' and crystalline oxides' values were calculated beforehand in our DFT code, with the same PAW files. A threshold shift is the vacuum step of a blank, which is the same stack with a layer of HfO₂, less this stack's. The learned potential is poor for open 4f shells, so it melted La in place of Pr, and only the DFT relaxation tells the two apart. There Pr is trivalent, with its 4f electrons held in the core, so their levels are left out of the gap. The blank's layer has as many cations as this one. What HSE06 adds to the blank is taken from a blank with eight. No cell was tested for whether bonds still join the silica to the hafnia.", "check_against_measurements": "At this dose the method failed its check. With La, Al and Y, mean shifts from the blank were 0.165 V off, where predicting no shift gives 0.166, though the three came out in the measured order. From the stack with no layer, which wasn't the check's zero, they were 0.05 V off. The measured values were interpolated or scaled from other doses, and the other elements and quantities are unchecked at this one. No measured shift was compared for Pr. Measured with Ti alone, in other stacks: about +0.25 V for 1 nm of its oxide (Maeng et al., Applied Physics Letters 96, 082905, 2010).", "limits": "There is no silicon channel, gate metal or fixed charge, and the layer was put at the interface by hand. The potentials have no explicit long-range electrostatics. PET-MAD's energies favour large dipoles more than r²SCAN's do, so it probably exaggerates differences between layers. The slab's free faces can set its gap. The melt's height is fixed by an assumed volume for each oxide, which the added thickness mostly repeats.", "note": "This is one small glass. Its step scatters from glass to glass by 0.6 to 1.2 V, depending on the layer, so only the mean of many is a prediction. A state's shares are as our DFT code divides it among the atoms, and another division would give other shares.", "caution": "Some of these results are doubtful; see the notes after them.", "zero_of_the_shifts": "The blank only adds HfO₂ to HfO₂, which should shift nothing, yet its vacuum step lies 0.21 ± 0.05 V from that of the stack with no layer, for an unknown cause. So the zero of these shifts is unsure by about that much, and those from the blank were mostly more negative than the measured ones.", "threshold_shift_of_all_cells_V": {"mean": -0.266, "standard_error": 0.067, "cells": 128, "mean_from_the_stack_with_no_layer": -0.053}, "r2SCAN": {"vacuum_step_hafnia_less_silica_eV": -1.072, "slab_gap_eV": 2.997, "highest_filled_state_shares": {"Si": 0.0, "O": 0.95, "Hf": 0.03, "Ti": 0.01, "Pr": 0.01}, "lowest_empty_state_shares": {"Si": 0.0, "O": 0.19, "Hf": 0.04, "Ti": 0.77, "Pr": 0.0}, "threshold_shift_V": -0.372, "largest_force_left_eV_per_angstrom": 0.443, "dopants": {"Pr": {"effective_coordination_number": 5.7, "oxygen_bond_angstrom": 2.42, "share_of_its_oxygens_on_Si": 0.31, "share_of_its_oxygens_on_Hf": 0.69}, "Ti": {"effective_coordination_number": 5.37, "oxygen_bond_angstrom": 1.958, "share_of_its_oxygens_on_Si": 0.33, "share_of_its_oxygens_on_Hf": 0.67}}, "Si_O_Si_bridges": 45, "oxygens_on_one_Si": 6, "O_O_bonds": 0}, "structure_from_the_learned_potentials": {"cell_angstrom": [10.5, 10.5, 28.0], "elements": "Si O O O O O O Si O Si O O Si O Si Si O O O O O O O Si O Si Si Si O Si O O Si O Si O O O Si Si O O O O O O Si Si O O O O O O Si Si O O O O O Si Si O O O O Si O Si O Si Hf O O Hf O O Hf Hf Hf O O Hf O O Hf O O O O O O Hf Hf O O Hf O O O O O O O O Hf O O Hf O O Hf Hf O O Hf O O O O O O Hf O Hf O O O Hf O O O Hf Hf Hf Hf O O O O O Hf Hf O O Ti Pr O O Ti O O O Pr", "tags": "11101010101011101001100101010110001111101001011000011100110100110100000121111222111222112121221211121112111222122122121122212111121221212121222211111111111", "positions_angstrom": [[8.366, 7.93, 13.375], [2.838, 9.362, 11.659], [4.865, 7.094, 15.131], [4.388, 4.452, 6.25], [0.887, 7.563, 11.748], [7.135, 4.186, 6.182], [0.29, 3.748, 12.223], [8.097, 5.47, 6.558], [10.192, 3.743, 14.777], [2.338, 1.19, 5.994], [7.758, 3.76, 10.257], [5.652, 2.505, 7.627], [5.508, 7.215, 9.8], [6.962, 6.451, 10.097], [10.048, 6.942, 10.99], [0.326, 8.301, 8.619], [7.406, 3.903, 15.245], [5.387, 7.601, 8.227], [7.51, 8.94, 7.16], [4.839, 8.955, 13.174], [4.462, 6.155, 12.729], [2.685, 3.723, 7.962], [7.8, 0.941, 7.751], [0.934, 4.261, 10.822], [9.202, 10.196, 5.605], [7.48, 2.288, 11.036], [0.176, 9.542, 5.936], [3.914, 5.184, 11.465], [9.549, 5.746, 5.857], [3.642, 2.064, 11.415], [9.675, 7.936, 9.742], [5.148, 8.707, 5.965], [6.307, 1.23, 8.399], [0.181, 9.492, 7.551], [1.396, 8.997, 11.126], [6.808, 7.307, 13.507], [4.601, 0.725, 11.806], [4.379, 6.112, 10.214], [7.362, 5.036, 9.312], [5.132, 10.328, 6.222], [8.977, 6.949, 12.199], [1.743, 5.409, 6.022], [5.978, 4.854, 8.463], [2.358, 2.041, 12.382], [0.517, 6.892, 7.829], [3.328, 1.798, 9.814], [5.154, 7.42, 13.565], [0.481, 6.482, 6.255], [0.49, 7.967, 5.469], [2.345, 2.781, 5.536], [3.814, 0.568, 5.676], [5.243, 8.627, 10.655], [1.584, 8.766, 9.528], [10.4, 5.472, 10.409], [2.765, 4.144, 6.392], [6.256, 7.944, 6.897], [4.371, 3.587, 11.522], [2.168, 7.413, 15.141], [8.501, 5.274, 8.133], [6.493, 1.491, 9.963], [6.557, 0.323, 5.559], [7.849, 10.387, 6.49], [4.42, 9.586, 11.727], [0.27, 10.092, 11.461], [1.267, 0.123, 5.364], [1.104, 3.063, 9.72], [5.297, 0.058, 7.847], [2.272, 2.344, 8.707], [1.971, 1.234, 7.577], [5.749, 4.013, 7.073], [7.004, 6.656, 6.278], [9.562, 0.28, 12.324], [10.044, 2.155, 22.2], [7.355, 0.362, 18.988], [2.229, 5.391, 16.874], [0.767, 5.578, 18.394], [10.031, 9.275, 16.741], [3.646, 3.904, 22.627], [2.203, 7.402, 21.105], [4.794, 5.652, 22.193], [6.058, 5.367, 15.438], [6.987, 1.513, 16.715], [2.481, 9.268, 17.077], [10.042, 5.654, 22.209], [6.044, 5.653, 20.608], [6.086, 0.402, 22.575], [0.557, 2.266, 18.486], [1.832, 3.913, 19.054], [8.894, 7.405, 22.636], [7.263, 7.391, 19.086], [8.897, 0.411, 22.635], [2.018, 0.478, 18.963], [8.895, 3.903, 22.631], [4.792, 9.15, 22.199], [0.831, 9.191, 18.418], [0.793, 9.148, 20.624], [8.59, 9.516, 12.923], [9.092, 3.952, 16.337], [4.873, 5.139, 17.044], [0.837, 3.906, 22.573], [9.987, 7.454, 18.412], [9.596, 2.031, 16.872], [9.915, 4.028, 18.319], [3.321, 9.151, 20.811], [4.809, 3.941, 14.825], [10.254, 1.152, 13.503], [3.165, 7.277, 16.803], [8.573, 2.155, 20.811], [0.837, 0.404, 22.574], [7.459, 7.404, 21.102], [4.283, 2.609, 17.813], [3.645, 7.402, 22.626], [10.044, 9.154, 22.211], [6.176, 5.788, 18.489], [8.572, 9.156, 20.824], [3.318, 5.653, 20.81], [8.653, 0.306, 17.323], [0.8, 2.153, 20.618], [6.907, 3.883, 18.85], [7.422, 6.038, 16.869], [0.792, 5.657, 20.622], [3.324, 2.151, 20.817], [6.086, 3.909, 22.574], [6.041, 2.028, 18.424], [3.646, 0.4, 22.63], [6.152, 9.048, 18.496], [10.073, 5.869, 16.512], [4.907, 0.12, 18.211], [3.919, 1.481, 15.513], [7.46, 0.405, 21.107], [2.023, 7.345, 18.755], [8.571, 5.656, 20.821], [6.085, 7.399, 22.57], [3.306, 3.602, 16.204], [7.457, 3.906, 21.102], [3.247, 0.692, 17.223], [4.792, 2.152, 22.206], [10.049, 0.364, 18.756], [6.046, 2.159, 20.623], [4.898, 7.558, 18.02], [0.836, 7.405, 22.583], [6.047, 9.148, 20.617], [2.208, 3.902, 21.101], [2.209, 0.401, 21.103], [9.091, 7.555, 14.772], [8.752, 1.25, 11.276], [9.035, 7.619, 16.821], [6.008, 1.981, 14.477], [2.144, 3.749, 14.515], [7.546, 8.984, 17.004], [0.925, 2.676, 13.545], [1.837, 2.216, 16.938], [6.839, 2.501, 12.47], [2.299, 5.053, 11.312], [0.808, 5.917, 14.409]]}, "structure_after_r2SCAN": {"cell_angstrom": [10.5, 10.5, 28.0], "elements": "Si O O O O O O Si O Si O O Si O Si Si O O O O O O O Si O Si Si Si O Si O O Si O Si O O O Si Si O O O O O O Si Si O O O O O O Si Si O O O O O Si Si O O O O Si O Si O Si Hf O O Hf O O Hf Hf Hf O O Hf O O Hf O O O O O O Hf Hf O O Hf O O O O O O O O Hf O O Hf O O Hf Hf O O Hf O O O O O O Hf O Hf O O O Hf O O O Hf Hf Hf Hf O O O O O Hf Hf O O Ti Pr O O Ti O O O Pr", "tags": "11101010101011101001100101010110001111101001011000011100110100110100000121111222111222112121221211121112111222122122121122212111121221212121222211111111111", "positions_angstrom": [[8.44, 7.754, 13.178], [2.834, 9.34, 11.636], [5.106, 6.9, 15.009], [4.388, 4.452, 6.25], [0.89, 7.515, 11.692], [7.135, 4.186, 6.182], [0.262, 3.773, 12.155], [8.097, 5.47, 6.558], [9.993, 3.524, 14.528], [2.338, 1.19, 5.994], [7.806, 3.72, 10.185], [5.652, 2.505, 7.627], [5.512, 7.19, 9.789], [6.959, 6.426, 10.088], [10.111, 6.865, 10.87], [0.326, 8.301, 8.619], [7.184, 3.404, 15.058], [5.387, 7.601, 8.227], [7.51, 8.94, 7.16], [4.815, 8.774, 13.09], [4.732, 5.834, 12.755], [2.685, 3.723, 7.962], [7.8, 0.941, 7.751], [0.995, 4.229, 10.79], [9.202, 10.196, 5.605], [7.504, 2.265, 10.985], [0.176, 9.542, 5.936], [3.986, 5.057, 11.438], [9.549, 5.746, 5.857], [3.635, 1.967, 11.343], [9.666, 7.922, 9.707], [5.148, 8.707, 5.965], [6.307, 1.23, 8.399], [0.181, 9.492, 7.551], [1.418, 8.946, 11.08], [6.881, 7.272, 13.216], [4.62, 0.649, 11.788], [4.383, 6.103, 10.259], [7.369, 5.02, 9.305], [5.132, 10.328, 6.222], [9.019, 6.729, 12.027], [1.743, 5.409, 6.022], [5.978, 4.854, 8.463], [2.303, 1.955, 12.23], [0.517, 6.892, 7.829], [3.355, 1.721, 9.741], [5.279, 7.292, 13.457], [0.481, 6.482, 6.255], [0.49, 7.967, 5.469], [2.345, 2.781, 5.536], [3.814, 0.568, 5.676], [5.251, 8.611, 10.602], [1.624, 8.696, 9.49], [10.549, 5.446, 10.247], [2.765, 4.144, 6.392], [6.256, 7.944, 6.897], [4.396, 3.467, 11.399], [2.494, 6.973, 14.543], [8.501, 5.274, 8.133], [6.478, 1.471, 9.957], [6.557, 0.323, 5.559], [7.849, 10.387, 6.49], [4.413, 9.507, 11.701], [0.279, 10.047, 11.311], [1.267, 0.123, 5.364], [1.122, 3.012, 9.714], [5.297, 0.058, 7.847], [2.272, 2.344, 8.707], [1.971, 1.234, 7.577], [5.749, 4.013, 7.073], [7.004, 6.656, 6.278], [9.559, 0.158, 12.197], [10.303, 1.76, 21.616], [7.547, -0.025, 18.436], [2.12, 5.231, 16.386], [0.806, 5.296, 17.944], [10.105, 8.821, 16.352], [3.905, 3.508, 22.043], [2.463, 7.007, 20.521], [5.054, 5.256, 21.609], [5.846, 4.814, 14.871], [7.09, 0.978, 16.17], [2.569, 8.831, 16.565], [10.302, 5.259, 21.625], [6.303, 5.258, 20.024], [6.345, 0.006, 21.99], [0.693, 1.842, 17.945], [2.162, 3.514, 18.319], [9.154, 7.01, 22.052], [7.553, 6.999, 18.415], [9.157, 0.016, 22.051], [2.183, 0.078, 18.426], [9.155, 3.507, 22.046], [5.052, 8.754, 21.615], [0.993, 8.813, 17.925], [1.053, 8.752, 20.04], [8.641, 9.35, 12.76], [8.926, 3.669, 16.111], [4.774, 4.838, 16.62], [1.096, 3.51, 21.989], [10.151, 7.111, 18.092], [9.61, 1.738, 16.504], [10.093, 3.647, 17.97], [3.581, 8.756, 20.227], [4.551, 3.4, 14.546], [10.227, 0.963, 13.424], [3.309, 6.946, 16.309], [8.832, 1.76, 20.227], [1.097, 0.009, 21.989], [7.718, 7.009, 20.518], [4.489, 2.126, 17.037], [3.905, 7.007, 22.042], [10.304, 8.758, 21.626], [6.271, 5.438, 17.907], [8.832, 8.761, 20.24], [3.577, 5.257, 20.226], [8.815, -0.089, 16.784], [1.06, 1.758, 20.034], [7.094, 3.478, 18.17], [7.399, 5.612, 16.262], [1.051, 5.262, 20.038], [3.584, 1.756, 20.233], [6.346, 3.514, 21.99], [6.198, 1.591, 17.852], [3.906, 0.005, 22.046], [6.262, 8.685, 17.95], [9.981, 5.541, 16.244], [5.03, -0.257, 17.79], [4.084, 0.323, 14.86], [7.72, 0.01, 20.523], [2.198, 6.98, 18.318], [8.83, 5.26, 20.236], [6.345, 7.004, 21.985], [3.114, 3.42, 16.103], [7.716, 3.51, 20.518], [3.416, 0.226, 16.615], [5.052, 1.757, 21.622], [10.214, -0.005, 18.236], [6.306, 1.764, 20.039], [5.025, 7.168, 17.694], [1.096, 7.009, 21.999], [6.306, 8.753, 20.032], [2.467, 3.507, 20.517], [2.469, 0.006, 20.519], [9.182, 7.26, 14.513], [8.733, 1.169, 11.209], [8.975, 7.222, 16.594], [5.894, 1.475, 14.172], [1.993, 3.542, 14.391], [7.585, 8.66, 16.425], [0.833, 2.532, 13.418], [1.948, 1.707, 16.352], [6.861, 2.55, 12.386], [2.36, 4.98, 11.354], [0.707, 5.703, 14.136]]}, "notes_on_the_results": {"known_limit": "Where our DFT code holds a lanthanide's 4f shell in the core, it uses pslibrary's PAW files with an added f projector. That projector was set by agreement with VASP, so a repeat in VASP isn't wholly independent. "}, "run_times": ["melt and quench of 2 cells with the learned potential PET-MAD, 64 runs (155 atoms): 2,982 to 7,378 s each on 4 vCPUs (AMD EPYC, Intel Xeon).", "r²SCAN relaxation in our DFT code, 128 runs (155 atoms): 131 to 1,157 s each on 16 vCPUs (AMD EPYC, Intel Xeon).", "HSE06 single point in our DFT code, 4 runs (155 atoms): 582 to 663 s each on 16 vCPUs (AMD EPYC)."]}